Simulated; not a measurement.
{"formula": "CrMoF5", "space_group": "P2_1/c", "property": "effective masses", "method": {"name": "r²SCAN+U without spin–orbit coupling or phonons, as the bare bands' conductivity masses, averaged over each edge's carriers at 300 K", "program": "The DFT code and BoltzTraP2 26.3.1"}, "notes": ["A carrier's mass is the harmonic mean over directions.", "The distance to the next band is the least at one k-point, among the states within 0.1 eV of the edge.", "The moments are held in their order, which a real crystal may have lost at 300 K. Another order, even of nearly the same energy, can halve or double a heavy mass.", "Values are capped at 50 mₑ. A heavier mass is only rough, and the interpolation's noise can make it far too light.", "These masses can depend strongly on the U, and with the same U two codes differed by a quarter in one of our tests. Real carriers in such a crystal may hop as small polarons, which are left out.", "The remaining notes are on the crystal's structure and ground state.", "The gap in r²SCAN+U may be too narrow, but a U on Mo or W can also open a gap in a crystal that is really a metal.", "r²SCAN+U can choose the wrong magnetic order, or give one to a crystal that really has none."], "caution": "Some of these results are doubtful; see the notes after them.", "structure": {"cell": {"a": 5.214, "b": 9.804, "c": 8.395, "beta": 106.19}, "sites": [["Cr", "4e", 0.1007, 0.2262, 0.3751], ["Mo", "4e", 0.4827, 0.0153, 0.8003], ["F", "4e", 0.1473, 0.6001, 0.2678], ["F", "4e", 0.1872, 0.6398, 0.6427], ["F", "4e", 0.2541, 0.1566, 0.6516], ["F", "4e", 0.353, 0.1178, 0.9892], ["F", "4e", 0.4001, 0.1011, 0.3684]], "relaxed_in": "r²SCAN+U (U = 1 eV on Cr and 2.7 eV on Mo)", "starting_structure": "a calculated one from the Alexandria database"}, "values": {"electron_mass_mₑ": 4.8, "electron_masses_by_direction_mₑ": {"along b": 3.2, "along a": 3.5, "normal to the ab plane": 40}, "electron_density_of_states_mass_mₑ": 6.8, "effective_density_of_conduction_states_at_300_K_per_cm3": 4.5e+20, "distance_to_the_next_conduction_band_of_its_spin_eV": 0.0, "hole_mass_mₑ": "over 50", "hole_masses_by_direction_mₑ": {"at 11° from the normal to the ab plane": "over 50", "at 11° from a": "over 50", "along b": "over 50"}, "hole_density_of_states_mass_mₑ": 31, "effective_density_of_valence_states_at_300_K_per_cm3": 4.3e+21, "distance_to_the_next_valence_band_of_its_spin_eV": 0.0}, "ground_state": {"method": "r²SCAN+U", "program": "dft", "energy_above_hull_meV_per_atom": 138, "magnetic_order": "antiferromagnetic"}, "notes_on_the_results": {"notes": ["Holes: 200 mₑ at 11° from the normal to the ab plane, 360 at 11° from a and 450 along b, with a harmonic mean of 300. Their density-of-states mass, with all bands and valleys, is 30.8 mₑ. Two bands of one spin meet at the edge, to within 5 meV.", "The gap of these bands, 2.32 eV, is well under HSE06's, 3.96, but HSE06 can overstate the gaps of such compounds, so either may be the nearer.", "The magnetic cell is twice as large as the crystal's primitive cell. That folds the bands, so the next band can be the same one, brought from another wavevector.", "The remaining notes are on the crystal's structure and ground state.", "The lowest calculated mixture of competing phases rests on the fitted energy of Mo, with which that metal's compounds are usually off by 0.1 eV for each of its atoms, and seldom by over 0.3. Alloys and other metal-rich compounds of Mo are left out in r²SCAN+U, and one of them might lower the mixture.", "A U works against bonds between atoms of Mo or W, and favours moments in their place. In this crystal, atoms of Mo or W have moments, and their polyhedra share edges or faces. Not all such neighbours really bond. But if these do, their moments, their couplings and the gap may be false, and a form with shorter bonds may be more stable."], "on_the_method": {"known_error": "We have no test on magnets or on bands as narrow as its electrons' and holes', whose masses depend strongly on the functional and the U, and whose real carriers often hop as small polarons."}}, "run_times": {"this_property": ["r²SCAN+U single point with band energies, 6 runs (56 atoms, 54 k-points, spin-polarised): from 36 s (bands at 2 k-points) to 8.6 min (bands at 320 k-points) on 16 vCPUs (AMD EPYC), summing to 25 min.", "BoltzTraP2, band interpolation and Boltzmann transport (56 atoms, 16 bands, 317 irreducible k-points): 6 s on 4 vCPUs (AMD EPYC).", "Together these used 6.7 vCPU-hours."]}}